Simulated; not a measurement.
{"formula": "Mg2AuGaSe4", "space_group": "I-42m", "property": "phonon spectrum", "method": {"name": "harmonic phonons by finite displacements in r²SCAN+rVV10", "program": "Our DFT code for the forces and phonopy 4.13 for the interpolation, with our own scripts for the force constants and sums", "known_error": "In our tests of r²SCAN, 11 of 136 crystals with a measured structure had an imaginary mode, and in 7 crystals whose lowest mode was at 20i to 73i cm⁻¹, VASP's lay within 9 cm⁻¹ of it."}, "notes": ["The force constants are from frozen waves at 4 distinct wavevectors, on a superlattice that is at least 11 Å across.", "The LO–TO splitting is from Born charges and ε∞ found by perturbation theory in our DFT code with r²SCAN.", "The optical frequencies at Γ are without the shift of the longitudinal modes.", "The zone's boundary is listed only where a wave doubles the cell.", "The dispersion's lines are in the reciprocal axes of the conventional cell, and run from Γ up to the wave that doubles the primitive cell. A point with * is interpolated, which is least sure for the lowest branches, and can make a real mode imaginary. At ζ = 0 the longitudinal modes have their shift for that direction. A mode with * that lies below the lowest calculated one may be the interpolation's own error.", "A negative frequency is an imaginary one.", "Wavevectors q are in the reciprocal axes of the conventional cell.", "The values leave out spin–orbit coupling.", "The remaining notes are on the crystal's structure and ground state.", "The gap in r²SCAN+rVV10 is typically 20 to 30% too narrow, by our tests."], "caution": "Some of these results are doubtful; see the notes after them.", "structure": {"cell": {"a": 5.939, "c": 11.346}, "sites": [["Mg", "4d", 0, 0.5, 0.25], ["Au", "2a", 0, 0, 0], ["Ga", "2b", 0, 0, 0.5], ["Se", "8i", 0.2343, 0.2343, 0.3778]], "relaxed_in": "r²SCAN+rVV10", "starting_structure": "a calculated one from the Alexandria database"}, "values": {"has_imaginary_modes": true, "most_imaginary_frequency_cm-1": -14, "most_imaginary_at": "q = (0, 0, 1)", "highest_frequency_cm-1": 327, "optical_frequencies_at_gamma_cm-1": [-12, 11, 11, 93, 98, 98, 134, 134, 138, 165, 167, 199, 241, 241, 248, 279, 287, 288, 288, 290, 290], "highest_longitudinal_frequency_at_gamma_cm-1": 327, "frequencies_at_zone_boundary_cm-1": {"q = (0, 0, 1)": [-14, 17, 17, 56, 56, 69, 77, 77, 98, 132, 132, 135, 142, 180, 190, 244, 244, 259, 275, 285, 285, 302, 302, 325], "q = (1/2, 0, 1/2)": [-12, 22, 28, 52, 65, 71, 92, 96, 110, 121, 127, 143, 156, 163, 188, 242, 249, 253, 279, 279, 287, 288, 306, 307], "q = (1/2, 1/2, 0)": [7, 18, 23, 47, 49, 66, 66, 87, 121, 124, 126, 146, 156, 178, 189, 245, 246, 252, 282, 287, 288, 290, 295, 304]}, "dispersion_cm-1": {"(ζ, 0, 0)": {"ζ = 0": [-12, 0, 0, 0, 11, 14, 93, 99, 99, 134, 137, 138, 165, 167, 199, 241, 248, 251, 279, 287, 288, 288, 290, 317], "ζ = 1/4*": [-14, 15, 19, 34, 43, 57, 85, 97, 103, 116, 137, 146, 164, 165, 194, 242, 246, 252, 276, 283, 288, 290, 294, 315], "ζ = 1/3*": [-15, 19, 23, 44, 53, 68, 88, 93, 103, 112, 138, 146, 162, 165, 192, 243, 246, 253, 276, 281, 288, 291, 296, 313], "ζ = 1/2*": [-13, 25, 27, 56, 68, 68, 82, 99, 110, 115, 137, 139, 157, 162, 188, 242, 249, 253, 277, 282, 288, 292, 298, 309], "ζ = 3/4*": [-12, 22, 24, 58, 62, 69, 78, 86, 116, 119, 134, 136, 153, 167, 187, 244, 248, 254, 275, 289, 289, 297, 304, 310], "ζ = 1": [-14, 17, 17, 56, 56, 69, 77, 77, 98, 132, 132, 135, 142, 180, 190, 244, 244, 259, 275, 285, 285, 302, 302, 325]}, "(ζ, ζ, 0)": {"ζ = 0": [-12, 0, 0, 0, 11, 14, 93, 99, 99, 134, 137, 138, 165, 167, 199, 241, 248, 251, 279, 287, 288, 288, 290, 317], "ζ = 1/8*": [-12, 13, 16, 22, 29, 46, 87, 100, 100, 125, 130, 149, 165, 166, 196, 242, 246, 251, 277, 285, 289, 290, 291, 315], "ζ = 5/24*": [-13, 17, 21, 33, 48, 71, 80, 96, 100, 117, 126, 153, 162, 168, 193, 243, 245, 252, 276, 284, 289, 292, 293, 312], "ζ = 1/4*": [-13, 19, 22, 37, 56, 77, 81, 91, 101, 115, 124, 155, 161, 169, 192, 244, 245, 252, 276, 283, 288, 292, 295, 310], "ζ = 3/8*": [-7, 21, 21, 45, 64, 67, 71, 88, 115, 119, 122, 150, 158, 175, 190, 245, 246, 252, 280, 285, 287, 291, 298, 304], "ζ = 1/2": [7, 18, 23, 47, 49, 66, 66, 87, 121, 124, 126, 146, 156, 178, 189, 245, 246, 252, 282, 287, 288, 290, 295, 304]}, "(0, 0, ζ)": {"ζ = 0": [-11, 0, 0, 0, 11, 11, 93, 99, 99, 134, 134, 145, 165, 167, 199, 241, 241, 252, 279, 288, 288, 290, 290, 327], "ζ = 1/4*": [-10, 2, 2, 21, 21, 32, 90, 96, 96, 134, 134, 143, 165, 168, 197, 241, 241, 253, 278, 288, 288, 292, 292, 326], "ζ = 1/2*": [-12, 10, 10, 36, 36, 62, 81, 90, 90, 133, 133, 139, 160, 173, 193, 243, 243, 256, 277, 287, 287, 296, 296, 326], "ζ = 3/4*": [-13, 15, 15, 49, 49, 73, 82, 82, 87, 132, 132, 136, 149, 178, 191, 244, 244, 258, 275, 286, 286, 300, 300, 326], "ζ = 1": [-14, 17, 17, 56, 56, 69, 77, 77, 98, 132, 132, 135, 142, 180, 190, 244, 244, 259, 275, 285, 285, 302, 302, 325]}}, "density_of_states": {"bin_width_cm-1": 20, "percent_of_modes": [3, 7, 6, 7, 7, 5, 7, 7, 5, 4, 0, 0, 12, 3, 16, 6, 0], "percent_imaginary": 3.7}, "mean_frequency_cm-1": null, "zero_point_energy_meV_per_atom": null, "vibrational_entropy_J_per_K_mol_atoms": null, "isochoric_heat_capacity_J_per_K_mol_atoms": null}, "ground_state": {"method": "r²SCAN+rVV10", "program": "our DFT code", "energy_above_hull_meV_per_atom": 77, "magnetic_order": "none"}, "notes_on_the_results": {"notes": ["There are imaginary modes at 3 of the 4 wavevectors that were calculated. The lowest calculated mode is 14i cm⁻¹ at the zone-boundary point q = (0, 0, 1). It has 90% of its kinetic energy on Au, and moves the atoms mostly along c. Au moves furthest. So the crystal would probably distort at 0 K, unless zero-point motion prevents it. Heat can make such a structure stable, which harmonic phonons can't show.", "The sums over the modes don't count as values, since they need every mode to be real. With every imaginary mode, which is 3.7% of all, taken as a real one of the same size, the sums over the zone give a mean frequency of 163 cm⁻¹, a zero-point energy of 30.3 meV per atom, and at 298 K an entropy of 39.8 and a heat capacity of 23.3 J/(K·mol of atoms). The lowest gap in the spectrum runs from 199 to 241 cm⁻¹."]}, "run_times": {"this_property": ["Our DFT code, r²SCAN+rVV10 single point, 11 runs (8 atoms, 128 k-points): 12 to 31 s each on 4 vCPUs (AMD EPYC), summing to 4.2 min.", "Our DFT code, r²SCAN+rVV10 single point, 24 runs (16 atoms, 64 k-points): 14 to 23 s each on 16 vCPUs (AMD EPYC), summing to 6.9 min.", "Our DFT code, r²SCAN DFPT permittivity and Born charges with their ground state (8 atoms, 147 k-points, further k-points of its own for the field's response): 30 s on 16 vCPUs (AMD EPYC).", "phonopy, phonon spectrum and thermal properties from given force constants (8 atoms): 3 s on 4 vCPUs (AMD EPYC).", "phonopy, phonon density of states from given force constants (8 atoms): 2 s on 4 vCPUs (AMD EPYC).", "phonopy, phonon dispersion from given force constants (8 atoms): 2 s on 4 vCPUs (AMD EPYC).", "Together these used 2.2 vCPU-hours."]}}